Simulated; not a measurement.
{"formula": "La4Te3S", "space_group": "Cmmm", "property": "band gap", "method": {"name": "HSE06, without phonons or spin–orbit coupling, but for the values that name the coupling", "program": "dft", "known_error": "In our tests HSE06 closed several narrow gaps, of up to 0.3 eV, and an optical one of 0.75 eV. A zero can also be false where the real crystal has a lower symmetry."}, "notes": ["The calculation keeps the crystal's symmetry, so it could miss a gap that needs orbitals or charges to order, or atoms to pair."], "caution": "The crystal's structure or ground state is in some doubt; see the notes after the results.", "values": {"band_gap_eV": 0.0, "band_gap_with_spin_orbit_eV": 0.0}, "structure": {"cell": {"a": 9.01, "b": 12.663, "c": 4.441}, "sites": [["La", "4g", 0.2197, 0, 0], ["La", "4j", 0, 0.2318, 0.5], ["Te", "2c", 0.5, 0, 0.5], ["Te", "4e", 0.25, 0.25, 0], ["S", "2d", 0, 0, 0.5]], "relaxed_in": "r²SCAN+rVV10", "starting_structure": "a calculated one from the Alexandria database"}, "ground_state": {"method": "r²SCAN+rVV10", "program": "dft", "energy_above_hull_meV_per_atom": 27, "band_gap_eV": 0.0, "band_gap_with_spin_orbit_eV": 0.0, "magnetic_order": "none"}, "notes_on_the_results": {"notes": ["When HSE06 is made self-consistent with spin–orbit coupling, there is still no gap.", "The remaining notes are on the crystal's structure and ground state.", "Another structure of this formula, one from Alexandria in space group R-3m, lies 11 meV per atom below the crystal."]}, "run_times": {"this_property": ["HSE06 single point with band energies (8 atoms, 54 k-points, bands at 9 k-points): 28 s on 16 vCPUs (AMD EPYC).", "r²SCAN+SOC single point with band energies (8 atoms, 120 k-points, with a search for the band edges over many further k-points): 27 s on 16 vCPUs (AMD EPYC).", "HSE06+SOC single point with band energies (8 atoms, 54 k-points, bands at 5 k-points): 2.2 min on 32 vCPUs (AMD EPYC).", "r²SCAN single point, 2 runs (8 atoms): 7 s (45 k-points) and 24 s (336 k-points) on 4 vCPUs (AMD EPYC).", "r²SCAN single point with band energies (8 atoms, 225 k-points, bands at 164 k-points): 11 s on 16 vCPUs (AMD EPYC).", "Together these used 91 vCPU-minutes."]}}